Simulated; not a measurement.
{"formula": "PrAlH6", "space_group": "R-3m", "property": "band gap", "method": {"name": "HSE06, without phonons or spin–orbit coupling", "program": "our DFT code", "known_error": "In our tests on six semiconductors with 4f electrons in the core, HSE06's gap was narrower than the measured one, mostly an edge of absorption, by 0.35 eV on average and by up to 0.6."}, "notes": ["HSE06's band edges were sought on its k-mesh, at points where the ground state's bands lie at or near their edges, and where its own levels pointed to a narrower gap. So a place that symmetry doesn't fix is usually taken from those bands, and is only rough.", "Real 4f levels can lie within the gap, and absorb light below it.", "Coordinates of k are in the reciprocal axes of the conventional cell.", "The remaining notes are on the crystal's structure and ground state.", "Pr is calculated as trivalent, with its 4f electrons held in the core, so their moment and levels are left out. Its PAW file is pslibrary's, regenerated with an added f projector that was set by agreement with VASP."], "structure": {"cell": {"a": 6.474, "c": 6.234}, "sites": [["Pr", "3a", 0, 0, 0], ["Al", "3b", 0, 0, 0.5], ["H", "18h", 0.1186, 0.8814, 0.6747]], "relaxed_in": "r²SCAN", "starting_structure": "a calculated one from the Materials Project"}, "values": {"band_gap_eV": 2.98, "gap_type": "indirect", "valence_top_at": "zone-boundary point k = (0.5, 0, 0.5)", "conduction_bottom_at": "Γ", "least_direct_gap_eV": 3.79, "least_direct_gap_at": "near k = (0.37, 0.37, 0)"}, "ground_state": {"method": "r²SCAN", "program": "our DFT code", "energy_above_hull_meV_per_atom": 0, "band_gap_eV": 2.5, "magnetic_order_without_4f_moments": "none"}, "run_times": {"this_property": ["Our DFT code, HSE06 single point with band energies (8 atoms, 128 k-points, bands at 3 k-points): 17 s on 16 vCPUs (AMD EPYC)."]}}